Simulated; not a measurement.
{"material": "monolayer MoSSe (Se side down) on Cu(100)", "family": "contacts to monolayer semiconductors", "design": {"channel": "Se-down-MoSSe", "contact": "Cu", "face": "(100)"}, "system": "monolayer MoSSe (Se side down) on Cu(100)", "channel": "MoSSe (Se side down)", "contact": "Cu", "contact_structure": "fcc", "contact_face": "(100)", "method": "One unstrained sheet on a slab of the contact, relaxed in r²SCAN+rVV10 by our DFT code, with 0.1 eV of Gaussian smearing, from a structure that the learned potential PET-MAD had chosen and relaxed. The free sheet's HSE06 band edges, with spin–orbit shifts from r²SCAN in VASP, are placed by the electrostatic potential at the sheet's innermost atoms. The values are the cells' weighted mean.", "check_against_measurements": {"summary": "Against published spectra of 18 monolayers on clean conductors (such as those of Bruix et al.), hole barriers were 0.20 eV off (root mean square, and 0.64 at worst), and the change from one channel to another 0.13 eV off, while three monolayer transistors' electron barriers (Xing et al. and Liu et al.) were 0.16 to 0.63 eV under the calculated ones. The change from one contact to another is much less sure: in those spectra it was 0.23 eV off, no better than predicting no change (0.20), and in devices, mostly of thicker flakes that were calculated as one sheet, it was 0.34 eV off against 0.42, a gain that rests on one laboratory's series, with only 5 of 14 large calculated changes measured at half their size or more. One more measured contact gave no result, as its relaxation didn't settle. A later comparison, with one spectrum each of MoSSe, WSSe, PtTe₂, phosphorene, arsenene and PbI₂ (such as that of Sakano et al.), was worse: their hole barriers were 0.38 eV off (0.73 for phosphorene), and a change of channel 0.41 eV, against 0.73 for predicting none. Beyond those, only the dichalcogenides of Mo and W, PtSe₂, InSe and GaSe were compared. The other properties, the metallic compounds and most of the other contacts weren't.", "properties": {"electron barrier": {"bar": "missed, with an error of 0.23 eV in a change of contact in spectra, against 0.20 for predicting no change, though it met the bar in devices and, over all the spectra, for a change of channel", "least_change_taken_as_resolved": "0.45 eV"}, "hole barrier": {"bar": "missed, with an error of 0.23 eV in a change of contact in spectra, against 0.20 for predicting no change, though it met the bar in devices and, over all the spectra, for a change of channel", "least_change_taken_as_resolved": "0.45 eV"}}, "failed": {"a barrier's change between two contacts, against spectra": "an error in a change of 0.23 eV, against a bar of 0.40 and 0.20 for predicting no change, though it beat that against devices"}}, "limits": "This is an ideal, clean and static contact to an undoped sheet, unlike a metal that is evaporated straight onto one. The free sheet's edges are moved rigidly, which leaves out the contact's screening of the gap and the mixing of their states. Barriers read from transistors can be far lower. Only pure Fe, Co and Ni have spin, and no charge density wave is looked for, though a contact's free top layer can relax into one. The sheet can shift one thin slab's work function by up to about 0.3 eV.", "notes": ["its edges are moved with the potential at its middle, so once carriers enter a band that lies on one side, the barriers can be off by about 0.3 eV"], "caution": "Some of these results are doubtful; see the notes after them.", "definitions": "The electron barrier is the sheet's conduction edge less the Fermi level, and the hole barrier the Fermi level less its valence edge. The spacing is between the two facing planes of atoms. The work of separation parts the two without letting either relax.", "free_sheet": {"structure": "Janus 2H", "lattice_A": [3.237, 3.237], "ionisation_energy_eV": 5.588, "electron_affinity_eV": 3.641}, "values": {"electron_barrier_eV": 0.78, "hole_barrier_eV": 1.168, "work_function_of_slab_underside_eV": 4.671, "vacuum_level_change_on_adding_sheet_eV": 0.469, "rigid_work_of_separation_J_per_m2": 0.967, "spacing_between_outer_planes_A": 2.417}, "cells": [{"contact_thickness": "5 planes", "contact_strains": [0.008, -0.024], "area_A2": 99.8, "weight": 0.5, "values": {"electron_barrier_eV": 0.794, "hole_barrier_eV": 1.153, "work_function_of_slab_underside_eV": 4.645, "vacuum_level_change_on_adding_sheet_eV": 0.515, "rigid_work_of_separation_J_per_m2": 0.984, "spacing_between_outer_planes_A": 2.416}, "largest_force_eV_per_A": 0.024, "structure_from_learned_potential": {"cell_A": [[0.0, 5.606, 0.0], [-17.802, -2.803, 0.0], [0.0, 0.0, 26.842]], "symbols": ["Mo", "S", "Se", "Mo", "S", "Se", "Mo", "S", "Se", "Mo", "S", "Se", "Mo", "S", "Se", "Mo", "S", "Se", "Mo", "S", "Se", "Mo", "S", "Se", "Mo", "S", "Se", "Mo", "S", "Se", "Mo", "S", "Se", "Cu", "Cu", "Cu", "Cu", "Cu", "Cu", "Cu", "Cu", "Cu", "Cu", "Cu", "Cu", "Cu", "Cu", "Cu", "Cu", "Cu", "Cu", "Cu", "Cu", "Cu", "Cu", "Cu", "Cu", "Cu", "Cu", "Cu", "Cu", "Cu", "Cu", "Cu", "Cu", "Cu", "Cu", "Cu", "Cu", "Cu", "Cu", "Cu", "Cu", "Cu", "Cu", "Cu", "Cu", "Cu", "Cu", "Cu", "Cu", "Cu", "Cu", "Cu", "Cu", "Cu", "Cu", "Cu", "Cu", "Cu", "Cu", "Cu", "Cu", "Cu", "Cu", "Cu", "Cu", "Cu", "Cu", "Cu", "Cu", "Cu", "Cu", "Cu", "Cu", "Cu", "Cu", "Cu", "Cu", "Cu", "Cu", "Cu", "Cu"], "positions_A": [[-23.681, 0.51, 18.266], [-23.703, 2.38, 19.803], [-23.667, 2.39, 16.584], [-20.464, 0.499, 18.304], [-20.471, 2.369, 19.842], [-20.44, 2.363, 16.608], [-22.068, 3.319, 18.285], [-22.092, 5.179, 19.829], [-22.041, 5.195, 16.579], [-17.221, 0.485, 18.296], [-17.213, 2.353, 19.835], [-17.246, 2.358, 16.605], [-18.844, 3.289, 18.309], [-18.839, 5.165, 19.842], [-18.85, 5.156, 16.635], [-13.996, 0.472, 18.248], [-13.97, 2.349, 19.784], [-14.015, 2.331, 16.564], [-15.613, 3.285, 18.274], [-15.592, 5.15, 19.816], [-15.632, 5.145, 16.57], [-10.74, 0.502, 18.209], [-10.745, 2.362, 19.752], [-10.749, 2.385, 16.507], [-12.368, 3.293, 18.226], [-12.348, 5.161, 19.761], [-12.393, 5.16, 16.534], [-7.505, 0.507, 18.248], [-7.522, 2.379, 19.781], [-7.482, 2.367, 16.557], [-9.125, 3.308, 18.223], [-9.14, 5.173, 19.76], [-9.093, 5.173, 16.516], [-2.238, 4.586, 14.188], [-1.109, 2.282, 14.199], [0.034, -0.018, 14.184], [-4.449, 3.469, 14.176], [-3.353, 1.228, 14.156], [-6.701, 2.449, 14.176], [-5.58, 0.139, 14.185], [-10.022, 3.666, 14.163], [-8.905, 1.402, 14.162], [-7.819, -0.872, 14.17], [-12.223, 2.614, 14.155], [-11.124, 0.339, 14.151], [-14.454, 1.619, 14.181], [-13.325, -0.695, 14.175], [-16.664, 0.526, 14.154], [-15.563, -1.712, 14.163], [-1.669, 0.613, 12.398], [-0.556, 3.942, 12.398], [-17.245, -1.139, 12.398], [-3.894, -0.438, 12.398], [-2.782, 2.891, 12.398], [-6.119, 4.117, 12.398], [-5.007, 1.84, 12.398], [-9.457, -0.263, 12.398], [-8.344, 3.066, 12.398], [-7.232, 0.788, 12.398], [-11.682, -1.314, 12.398], [-10.57, 2.015, 12.398], [-13.908, 3.241, 12.398], [-12.795, 0.964, 12.398], [-16.133, 2.19, 12.398], [-15.02, -0.088, 12.398], [-1.113, 2.278, 10.581], [-17.802, -2.803, 10.581], [-16.689, 0.526, 10.581], [-3.338, 1.226, 10.581], [-2.225, 4.555, 10.581], [-5.563, 0.175, 10.581], [-4.45, 3.504, 10.581], [-8.901, 1.402, 10.581], [-7.788, -0.876, 10.581], [-6.676, 2.453, 10.581], [-11.126, 0.35, 10.581], [-10.013, 3.679, 10.581], [-13.351, -0.701, 10.581], [-12.239, 2.628, 10.581], [-15.576, -1.752, 10.581], [-14.464, 1.577, 10.581], [-0.556, 3.942, 8.757], [-17.245, -1.139, 8.757], [-16.133, 2.19, 8.757], [-2.782, 2.891, 8.757], [-1.669, 0.613, 8.757], [-5.007, 1.84, 8.757], [-3.894, -0.438, 8.757], [-8.344, 3.066, 8.757], [-7.232, 0.788, 8.757], [-6.119, 4.117, 8.757], [-10.57, 2.015, 8.757], [-9.457, -0.263, 8.757], [-12.795, 0.964, 8.757], [-11.682, -1.314, 8.757], [-15.02, -0.088, 8.757], [-13.908, 3.241, 8.757], [0.0, 0.0, 7.0], [-16.689, 0.526, 7.0], [-15.576, -1.752, 7.0], [-2.225, 4.555, 7.0], [-1.113, 2.278, 7.0], [-4.45, 3.504, 7.0], [-3.338, 1.226, 7.0], [-7.788, -0.876, 7.0], [-6.676, 2.453, 7.0], [-5.563, 0.175, 7.0], [-10.013, 3.679, 7.0], [-8.901, 1.402, 7.0], [-12.239, 2.628, 7.0], [-11.126, 0.35, 7.0], [-14.464, 1.577, 7.0], [-13.351, -0.701, 7.0]]}, "structure_after_dft": {"cell_A": [[0.0, 5.606, 0.0], [-17.802, -2.803, 0.0], [0.0, 0.0, 26.842]], "symbols": ["Mo", "S", "Se", "Mo", "S", "Se", "Mo", "S", "Se", "Mo", "S", "Se", "Mo", "S", "Se", "Mo", "S", "Se", "Mo", "S", "Se", "Mo", "S", "Se", "Mo", "S", "Se", "Mo", "S", "Se", "Mo", "S", "Se", "Cu", "Cu", "Cu", "Cu", "Cu", "Cu", "Cu", "Cu", "Cu", "Cu", "Cu", "Cu", "Cu", "Cu", "Cu", "Cu", "Cu", "Cu", "Cu", "Cu", "Cu", "Cu", "Cu", "Cu", "Cu", "Cu", "Cu", "Cu", "Cu", "Cu", "Cu", "Cu", "Cu", "Cu", "Cu", "Cu", "Cu", "Cu", "Cu", "Cu", "Cu", "Cu", "Cu", "Cu", "Cu", "Cu", "Cu", "Cu", "Cu", "Cu", "Cu", "Cu", "Cu", "Cu", "Cu", "Cu", "Cu", "Cu", "Cu", "Cu", "Cu", "Cu", "Cu", "Cu", "Cu", "Cu", "Cu", "Cu", "Cu", "Cu", "Cu", "Cu", "Cu", "Cu", "Cu", "Cu", "Cu", "Cu", "Cu", "Cu"], "positions_A": [[-23.68, 0.517, 18.316], [-23.703, 2.386, 19.836], [-23.659, 2.399, 16.608], [-20.461, 0.499, 18.354], [-20.467, 2.37, 19.872], [-20.443, 2.357, 16.636], [-22.066, 3.318, 18.335], [-22.09, 5.18, 19.86], [-22.044, 5.196, 16.609], [-17.228, 0.487, 18.325], [-17.206, 2.355, 19.848], [-17.265, 2.364, 16.62], [-18.847, 3.295, 18.353], [-18.832, 5.169, 19.868], [-18.862, 5.156, 16.647], [-13.994, 0.476, 18.274], [-13.964, 2.352, 19.787], [-14.022, 2.329, 16.563], [-15.614, 3.284, 18.298], [-15.589, 5.151, 19.819], [-15.641, 5.147, 16.576], [-10.738, 0.501, 18.228], [-10.744, 2.362, 19.753], [-10.737, 2.39, 16.506], [-12.367, 3.294, 18.244], [-12.343, 5.162, 19.761], [-12.397, 5.162, 16.534], [-7.498, 0.515, 18.293], [-7.523, 2.386, 19.808], [-7.462, 2.375, 16.577], [-9.116, 3.31, 18.255], [-9.143, 5.176, 19.772], [-9.072, 5.177, 16.522], [-2.244, 4.595, 14.192], [-1.109, 2.285, 14.195], [0.037, -0.028, 14.188], [-4.448, 3.471, 14.17], [-3.348, 1.239, 14.155], [-6.709, 2.444, 14.18], [-5.579, 0.137, 14.186], [-10.027, 3.67, 14.152], [-8.911, 1.399, 14.136], [-7.818, -0.874, 14.16], [-12.22, 2.605, 14.145], [-11.13, 0.335, 14.139], [-14.459, 1.626, 14.172], [-13.327, -0.698, 14.161], [-16.658, 0.52, 14.152], [-15.569, -1.706, 14.158], [-1.669, 0.613, 12.386], [-0.556, 3.942, 12.386], [-17.245, -1.139, 12.386], [-3.894, -0.438, 12.386], [-2.782, 2.891, 12.386], [-6.119, 4.117, 12.386], [-5.007, 1.84, 12.386], [-9.457, -0.263, 12.386], [-8.344, 3.066, 12.386], [-7.232, 0.788, 12.386], [-11.682, -1.314, 12.386], [-10.57, 2.015, 12.386], [-13.908, 3.241, 12.386], [-12.795, 0.964, 12.386], [-16.133, 2.19, 12.386], [-15.02, -0.088, 12.386], [-1.113, 2.278, 10.566], [-17.802, -2.803, 10.566], [-16.689, 0.526, 10.566], [-3.338, 1.226, 10.566], [-2.225, 4.555, 10.566], [-5.563, 0.175, 10.566], [-4.45, 3.504, 10.566], [-8.901, 1.402, 10.566], [-7.788, -0.876, 10.566], [-6.676, 2.453, 10.566], [-11.126, 0.35, 10.566], [-10.013, 3.679, 10.566], [-13.351, -0.701, 10.566], [-12.239, 2.628, 10.566], [-15.576, -1.752, 10.566], [-14.464, 1.577, 10.566], [-0.556, 3.942, 8.753], [-17.245, -1.139, 8.753], [-16.133, 2.19, 8.753], [-2.782, 2.891, 8.753], [-1.669, 0.613, 8.753], [-5.007, 1.84, 8.753], [-3.894, -0.438, 8.753], [-8.344, 3.066, 8.753], [-7.232, 0.788, 8.753], [-6.119, 4.117, 8.753], [-10.57, 2.015, 8.753], [-9.457, -0.263, 8.753], [-12.795, 0.964, 8.753], [-11.682, -1.314, 8.753], [-15.02, -0.088, 8.753], [-13.908, 3.241, 8.753], [0.0, 0.0, 7.0], [-16.689, 0.526, 7.0], [-15.576, -1.752, 7.0], [-2.225, 4.555, 7.0], [-1.113, 2.278, 7.0], [-4.45, 3.504, 7.0], [-3.338, 1.226, 7.0], [-7.788, -0.876, 7.0], [-6.676, 2.453, 7.0], [-5.563, 0.175, 7.0], [-10.013, 3.679, 7.0], [-8.901, 1.402, 7.0], [-12.239, 2.628, 7.0], [-11.126, 0.35, 7.0], [-14.464, 1.577, 7.0], [-13.351, -0.701, 7.0]]}}, {"contact_thickness": "6 planes", "contact_strains": [0.008, -0.024], "area_A2": 99.8, "weight": 0.5, "values": {"electron_barrier_eV": 0.765, "hole_barrier_eV": 1.182, "work_function_of_slab_underside_eV": 4.698, "vacuum_level_change_on_adding_sheet_eV": 0.424, "rigid_work_of_separation_J_per_m2": 0.95, "spacing_between_outer_planes_A": 2.418}, "largest_force_eV_per_A": 0.025, "structure_from_learned_potential": {"cell_A": [[0.0, 5.606, 0.0], [-17.802, -2.803, 0.0], [0.0, 0.0, 28.659]], "symbols": ["Mo", "S", "Se", "Mo", "S", "Se", "Mo", "S", "Se", "Mo", "S", "Se", "Mo", "S", "Se", "Mo", "S", "Se", "Mo", "S", "Se", "Mo", "S", "Se", "Mo", "S", "Se", "Mo", "S", "Se", "Mo", "S", "Se", "Cu", "Cu", "Cu", "Cu", "Cu", "Cu", "Cu", "Cu", "Cu", "Cu", "Cu", "Cu", "Cu", "Cu", "Cu", "Cu", "Cu", "Cu", "Cu", "Cu", "Cu", "Cu", "Cu", "Cu", "Cu", "Cu", "Cu", "Cu", "Cu", "Cu", "Cu", "Cu", "Cu", "Cu", "Cu", "Cu", "Cu", "Cu", "Cu", "Cu", "Cu", "Cu", "Cu", "Cu", "Cu", "Cu", "Cu", "Cu", "Cu", "Cu", "Cu", "Cu", "Cu", "Cu", "Cu", "Cu", "Cu", "Cu", "Cu", "Cu", "Cu", "Cu", "Cu", "Cu", "Cu", "Cu", "Cu", "Cu", "Cu", "Cu", "Cu", "Cu", "Cu", "Cu", "Cu", "Cu", "Cu", "Cu", "Cu", "Cu", "Cu", "Cu", "Cu", "Cu", "Cu", "Cu", "Cu", "Cu", "Cu", "Cu", "Cu", "Cu", "Cu", "Cu", "Cu", "Cu"], "positions_A": [[-23.683, 0.51, 20.083], [-23.706, 2.38, 21.62], [-23.669, 2.39, 18.401], [-20.466, 0.5, 20.122], [-20.473, 2.37, 21.659], [-20.442, 2.364, 18.425], [-22.07, 3.319, 20.103], [-22.094, 5.179, 21.646], [-22.044, 5.195, 18.396], [-17.222, 0.486, 20.113], [-17.214, 2.354, 21.652], [-17.248, 2.359, 18.423], [-18.845, 3.29, 20.126], [-18.841, 5.166, 21.659], [-18.852, 5.157, 18.452], [-13.998, 0.474, 20.065], [-13.971, 2.35, 21.601], [-14.016, 2.332, 18.38], [-15.614, 3.286, 20.091], [-15.593, 5.151, 21.632], [-15.633, 5.146, 18.387], [-10.743, 0.502, 20.026], [-10.747, 2.362, 21.569], [-10.751, 2.385, 18.324], [-12.37, 3.294, 20.042], [-12.35, 5.162, 21.578], [-12.394, 5.16, 18.351], [-7.508, 0.507, 20.066], [-7.524, 2.379, 21.597], [-7.485, 2.367, 18.374], [-9.128, 3.308, 20.04], [-9.142, 5.173, 21.577], [-9.096, 5.173, 18.332], [-2.238, 4.587, 16.005], [-1.11, 2.282, 16.015], [0.034, -0.019, 16.0], [-4.449, 3.468, 15.993], [-3.353, 1.228, 15.972], [-6.701, 2.449, 15.993], [-5.579, 0.139, 16.001], [-10.021, 3.667, 15.979], [-8.905, 1.402, 15.977], [-7.819, -0.871, 15.986], [-12.223, 2.614, 15.971], [-11.124, 0.339, 15.966], [-14.454, 1.619, 15.997], [-13.325, -0.694, 15.992], [-16.664, 0.526, 15.97], [-15.564, -1.712, 15.978], [-1.669, 0.613, 14.212], [-0.556, 3.942, 14.212], [-17.245, -1.139, 14.212], [-3.894, -0.438, 14.212], [-2.782, 2.891, 14.212], [-6.119, 4.117, 14.212], [-5.007, 1.84, 14.212], [-9.457, -0.263, 14.212], [-8.344, 3.066, 14.212], [-7.232, 0.788, 14.212], [-11.682, -1.314, 14.212], [-10.57, 2.015, 14.212], [-13.908, 3.241, 14.212], [-12.795, 0.964, 14.212], [-16.133, 2.19, 14.212], [-15.02, -0.088, 14.212], [-1.113, 2.278, 12.396], [-17.802, -2.803, 12.396], [-16.689, 0.526, 12.396], [-3.338, 1.226, 12.396], [-2.225, 4.555, 12.396], [-5.563, 0.175, 12.396], [-4.45, 3.504, 12.396], [-8.901, 1.402, 12.396], [-7.788, -0.876, 12.396], [-6.676, 2.453, 12.396], [-11.126, 0.35, 12.396], [-10.013, 3.679, 12.396], [-13.351, -0.701, 12.396], [-12.239, 2.628, 12.396], [-15.576, -1.752, 12.396], [-14.464, 1.577, 12.396], [-0.556, 3.942, 10.581], [-17.245, -1.139, 10.581], [-16.133, 2.19, 10.581], [-2.782, 2.891, 10.581], [-1.669, 0.613, 10.581], [-5.007, 1.84, 10.581], [-3.894, -0.438, 10.581], [-8.344, 3.066, 10.581], [-7.232, 0.788, 10.581], [-6.119, 4.117, 10.581], [-10.57, 2.015, 10.581], [-9.457, -0.263, 10.581], [-12.795, 0.964, 10.581], [-11.682, -1.314, 10.581], [-15.02, -0.088, 10.581], [-13.908, 3.241, 10.581], [0.0, 0.0, 8.759], [-16.689, 0.526, 8.759], [-15.576, -1.752, 8.759], [-2.225, 4.555, 8.759], [-1.113, 2.278, 8.759], [-4.45, 3.504, 8.759], [-3.338, 1.226, 8.759], [-7.788, -0.876, 8.759], [-6.676, 2.453, 8.759], [-5.563, 0.175, 8.759], [-10.013, 3.679, 8.759], [-8.901, 1.402, 8.759], [-12.239, 2.628, 8.759], [-11.126, 0.35, 8.759], [-14.464, 1.577, 8.759], [-13.351, -0.701, 8.759], [-17.245, -1.139, 7.0], [-16.133, 2.19, 7.0], [-15.02, -0.088, 7.0], [-1.669, 0.613, 7.0], [-0.556, 3.942, 7.0], [-3.894, -0.438, 7.0], [-2.782, 2.891, 7.0], [-7.232, 0.788, 7.0], [-6.119, 4.117, 7.0], [-5.007, 1.84, 7.0], [-9.457, -0.263, 7.0], [-8.344, 3.066, 7.0], [-11.682, -1.314, 7.0], [-10.57, 2.015, 7.0], [-13.908, 3.241, 7.0], [-12.795, 0.964, 7.0]]}, "structure_after_dft": {"cell_A": [[0.0, 5.606, 0.0], [-17.802, -2.803, 0.0], [0.0, 0.0, 28.659]], "symbols": ["Mo", "S", "Se", "Mo", "S", "Se", "Mo", "S", "Se", "Mo", "S", "Se", "Mo", "S", "Se", "Mo", "S", "Se", "Mo", "S", "Se", "Mo", "S", "Se", "Mo", "S", "Se", "Mo", "S", "Se", "Mo", "S", "Se", "Cu", "Cu", "Cu", "Cu", "Cu", "Cu", "Cu", "Cu", "Cu", "Cu", "Cu", "Cu", "Cu", "Cu", "Cu", "Cu", "Cu", "Cu", "Cu", "Cu", "Cu", "Cu", "Cu", "Cu", "Cu", "Cu", "Cu", "Cu", "Cu", "Cu", "Cu", "Cu", "Cu", "Cu", "Cu", "Cu", "Cu", "Cu", "Cu", "Cu", "Cu", "Cu", "Cu", "Cu", "Cu", "Cu", "Cu", "Cu", "Cu", "Cu", "Cu", "Cu", "Cu", "Cu", "Cu", "Cu", "Cu", "Cu", "Cu", "Cu", "Cu", "Cu", "Cu", "Cu", "Cu", "Cu", "Cu", "Cu", "Cu", "Cu", "Cu", "Cu", "Cu", "Cu", "Cu", "Cu", "Cu", "Cu", "Cu", "Cu", "Cu", "Cu", "Cu", "Cu", "Cu", "Cu", "Cu", "Cu", "Cu", "Cu", "Cu", "Cu", "Cu", "Cu", "Cu", "Cu"], "positions_A": [[-23.682, 0.518, 20.129], [-23.705, 2.387, 21.648], [-23.66, 2.4, 18.421], [-20.463, 0.5, 20.168], [-20.469, 2.372, 21.685], [-20.445, 2.357, 18.45], [-22.068, 3.319, 20.148], [-22.093, 5.181, 21.673], [-22.047, 5.197, 18.423], [-17.229, 0.488, 20.138], [-17.208, 2.356, 21.66], [-17.268, 2.365, 18.433], [-18.848, 3.296, 20.166], [-18.833, 5.17, 21.681], [-18.865, 5.157, 18.46], [-13.996, 0.476, 20.086], [-13.966, 2.351, 21.599], [-14.025, 2.329, 18.376], [-15.616, 3.284, 20.111], [-15.59, 5.151, 21.631], [-15.644, 5.148, 18.39], [-10.74, 0.501, 20.04], [-10.746, 2.362, 21.565], [-10.74, 2.391, 18.32], [-12.368, 3.294, 20.057], [-12.345, 5.162, 21.573], [-12.4, 5.162, 18.346], [-7.5, 0.515, 20.106], [-7.526, 2.386, 21.62], [-7.464, 2.376, 18.39], [-9.117, 3.31, 20.068], [-9.145, 5.176, 21.585], [-9.074, 5.177, 18.336], [-2.245, 4.596, 16.006], [-1.111, 2.285, 16.009], [0.034, -0.028, 16.001], [-4.446, 3.47, 15.982], [-3.348, 1.239, 15.966], [-6.705, 2.442, 15.993], [-5.576, 0.137, 15.999], [-10.025, 3.671, 15.964], [-8.909, 1.399, 15.947], [-7.814, -0.874, 15.97], [-12.22, 2.605, 15.956], [-11.129, 0.335, 15.951], [-14.461, 1.627, 15.984], [-13.329, -0.697, 15.973], [-16.662, 0.52, 15.962], [-15.572, -1.706, 15.969], [-1.669, 0.613, 14.198], [-0.556, 3.942, 14.198], [-17.245, -1.139, 14.198], [-3.894, -0.438, 14.198], [-2.782, 2.891, 14.198], [-6.119, 4.117, 14.198], [-5.007, 1.84, 14.198], [-9.457, -0.263, 14.198], [-8.344, 3.066, 14.198], [-7.232, 0.788, 14.198], [-11.682, -1.314, 14.198], [-10.57, 2.015, 14.198], [-13.908, 3.241, 14.198], [-12.795, 0.964, 14.198], [-16.133, 2.19, 14.198], [-15.02, -0.088, 14.198], [-1.113, 2.278, 12.382], [-17.802, -2.803, 12.382], [-16.689, 0.526, 12.382], [-3.338, 1.226, 12.382], [-2.225, 4.555, 12.382], [-5.563, 0.175, 12.382], [-4.45, 3.504, 12.382], [-8.901, 1.402, 12.382], [-7.788, -0.876, 12.382], [-6.676, 2.453, 12.382], [-11.126, 0.35, 12.382], [-10.013, 3.679, 12.382], [-13.351, -0.701, 12.382], [-12.239, 2.628, 12.382], [-15.576, -1.752, 12.382], [-14.464, 1.577, 12.382], [-0.556, 3.942, 10.574], [-17.245, -1.139, 10.574], [-16.133, 2.19, 10.574], [-2.782, 2.891, 10.574], [-1.669, 0.613, 10.574], [-5.007, 1.84, 10.574], [-3.894, -0.438, 10.574], [-8.344, 3.066, 10.574], [-7.232, 0.788, 10.574], [-6.119, 4.117, 10.574], [-10.57, 2.015, 10.574], [-9.457, -0.263, 10.574], [-12.795, 0.964, 10.574], [-11.682, -1.314, 10.574], [-15.02, -0.088, 10.574], [-13.908, 3.241, 10.574], [0.0, 0.0, 8.765], [-16.689, 0.526, 8.765], [-15.576, -1.752, 8.765], [-2.225, 4.555, 8.765], [-1.113, 2.278, 8.765], [-4.45, 3.504, 8.765], [-3.338, 1.226, 8.765], [-7.788, -0.876, 8.765], [-6.676, 2.453, 8.765], [-5.563, 0.175, 8.765], [-10.013, 3.679, 8.765], [-8.901, 1.402, 8.765], [-12.239, 2.628, 8.765], [-11.126, 0.35, 8.765], [-14.464, 1.577, 8.765], [-13.351, -0.701, 8.765], [-17.245, -1.139, 7.01], [-16.133, 2.19, 7.01], [-15.02, -0.088, 7.01], [-1.669, 0.613, 7.01], [-0.556, 3.942, 7.01], [-3.894, -0.438, 7.01], [-2.782, 2.891, 7.01], [-7.232, 0.788, 7.01], [-6.119, 4.117, 7.01], [-5.007, 1.84, 7.01], [-9.457, -0.263, 7.01], [-8.344, 3.066, 7.01], [-11.682, -1.314, 7.01], [-10.57, 2.015, 7.01], [-13.908, 3.241, 7.01], [-12.795, 0.964, 7.01]]}}], "notes_on_the_results": {"notes": ["the sheet is polar, so its ionisation energy and affinity are those of the side that faces the contact; on the free sheet's far side the vacuum level differs from that side's by +0.74 eV, in r²SCAN", "some of the sheet's atoms lie about a bond's length from the contact's, so mixed states may lie in its gap"]}, "run_times": ["starting structure from the learned potential PET-MAD, 2 runs (113 to 129 atoms): 69 to 70 s each on 16 vCPUs (AMD EPYC).", "r²SCAN+rVV10 relaxation in our DFT code, 2 runs (113 to 129 atoms): 834 to 1,057 s each on 60 vCPUs (AMD EPYC).", "r²SCAN+rVV10 single point in our DFT code, 2 runs (113 to 129 atoms): 283 to 302 s each on 60 vCPUs (AMD EPYC).", "r²SCAN+rVV10 single points on the whole and its two parts in our DFT code, 2 runs (113 to 129 atoms): 263 to 286 s each on 60 vCPUs (AMD EPYC)."]}